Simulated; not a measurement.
{"material": "amorphous SiO₂/largely crystalline HfO₂ with an oxide layer of 75% Ce and 25% Dy", "family": "dipole layers between amorphous silica and largely crystalline hafnia", "design": {"dopant": "Ce", "codopant": "Dy", "share": 25}, "added_cations_1e14_per_cm2": {"Ce": 5.44, "Dy": 1.81}, "method": "Learned potentials made this structure. NEP89 quenched the two films, and PET-MAD relaxed them, and then, with every mass set to 25 u, melted the middle of the stack at 5000 K, held it at 3200 K for 4.5 ps, cooled it to 1400 K in 9 ps and then to 100 K, and relaxed it. r²SCAN in our DFT code at 500 eV (PAW, Γ point, dipole correction) then relaxed it for up to 12 steps, towards 0.12 eV/Å. Atoms tagged 0 stayed where the potentials put them, and those tagged 2 moved as one body. The undoped stacks' and crystalline oxides' values were calculated beforehand in our DFT code, with the same PAW files. A threshold shift is the vacuum step of a blank, which is the same stack with a layer of HfO₂, less this stack's. The learned potential is poor for open 4f shells, so it melted Y in place of Dy, and only the DFT relaxation tells the two apart. There Dy is trivalent, with its 4f electrons held in the core, so their levels are left out of the gap.", "check_against_measurements": "This method missed its check: for six elements, differences between mean shifts were 0.32 V off, where 0.25 was allowed and predicting no change gives 0.44. That supports a large change's direction, and not its size. The other quantities are unchecked. No measured shift was compared for Ce. Measured with Dy alone, in other stacks: about −0.25 V from a 1 nm cap, of which an unknown share reached the interface (Van Elshocht et al., Journal of Vacuum Science and Technology B 27, 209, 2009).", "limits": "There is no silicon channel, gate metal or fixed charge, and the layer was put at the interface by hand. The potentials have no explicit long-range electrostatics. PET-MAD's energies favour large dipoles more than r²SCAN's do, so it probably exaggerates differences between layers. The slab's free faces can set its gap. The melt's height is fixed by an assumed volume for each oxide, which the added thickness mostly repeats.", "note": "This is one small glass. Its step scatters from glass to glass by 0.6 to 1.2 V, depending on the layer, so only the mean of many is a prediction. A state's shares are as our DFT code divides it among the atoms, and another division would give other shares.", "caution": "Some of these results are doubtful; see the notes after them.", "zero_of_the_shifts": "The blank only adds HfO₂ to HfO₂, which should shift nothing, yet its vacuum step lies 0.26 ± 0.05 V from that of the stack with no layer, for an unknown cause. So the zero of these shifts is unsure by about that much, and those from the blank were mostly more negative than the measured ones.", "threshold_shift_of_all_cells_V": {"mean": -0.391, "standard_error": 0.057, "cells": 126, "mean_from_the_stack_with_no_layer": -0.13}, "r2SCAN": {"vacuum_step_hafnia_less_silica_eV": -1.451, "slab_gap_eV": 1.731, "highest_filled_state_shares": {"O": 0.94, "Si": 0.0, "Hf": 0.03, "Dy": 0.01, "Ce": 0.01}, "lowest_empty_state_shares": {"O": 0.05, "Si": 0.0, "Hf": 0.0, "Dy": 0.0, "Ce": 0.95}, "threshold_shift_V": 0.082, "largest_force_left_eV_per_angstrom": 0.084, "dopants": {"Ce": {"effective_coordination_number": 5.0, "oxygen_bond_angstrom": 2.231, "share_of_its_oxygens_on_Si": 0.41, "share_of_its_oxygens_on_Hf": 0.59}, "Dy": {"effective_coordination_number": 5.77, "oxygen_bond_angstrom": 2.298, "share_of_its_oxygens_on_Si": 0.09, "share_of_its_oxygens_on_Hf": 0.73}}, "Si_O_Si_bridges": 41, "oxygens_on_one_Si": 14, "O_O_bonds": 0}, "structure_from_the_learned_potentials": {"cell_angstrom": [10.5, 10.5, 30.0], "elements": "O O Si O O O O Si Si O O Si O O O Si O O Si Si Si O O Si O O O Si O O Si Si O O O O O Si Si O O O Si Si O O Si O O Si O O O O O O O O O Si O Si Si O O O O Si Si O O Si Hf O O O Hf Hf O O O Hf O Hf O Hf Hf O O Hf Hf O O O O Hf O O O O Hf Hf O Hf Hf O O O O O O O O O Hf Hf Hf Hf O O O O O Hf O O Hf O O O O Hf O O O Hf Hf O O O Hf O O O Dy Ce O Ce Ce O Ce Dy O Ce O O O O O O O Ce O O O O O", "tags": "10001011101011000110110111110011001110110101000100010101111001010000100011221212111121222222212221121212211211221112122212211111111212221122122111111111111111111111111", "positions_angstrom": [[10.063, 3.266, 10.276], [0.514, 7.755, 8.269], [7.578, 5.099, 6.308], [5.448, 2.96, 7.662], [9.868, 1.042, 11.566], [6.96, 9.418, 6.091], [1.933, 8.94, 16.829], [10.062, 5.254, 14.015], [2.618, 0.544, 9.703], [1.35, 4.02, 5.723], [8.227, 0.18, 13.392], [0.034, 3.964, 6.708], [1.294, 1.444, 9.755], [4.604, 9.911, 13.242], [3.249, 5.728, 5.954], [6.077, 6.374, 8.562], [7.47, 6.648, 5.734], [10.082, 5.908, 10.169], [10.241, 1.653, 10.12], [3.808, 7.034, 6.718], [5.556, 2.927, 11.105], [7.67, 3.061, 14.118], [5.039, 7.69, 5.889], [8.922, 10.246, 12.011], [5.277, 9.225, 16.442], [7.906, 10.082, 10.75], [6.752, 2.028, 10.465], [5.559, 5.922, 11.574], [6.71, 7.757, 7.995], [0.316, 5.029, 7.899], [6.716, 0.419, 10.046], [4.451, 0.278, 11.918], [4.504, 6.445, 8.092], [2.979, 3.756, 7.795], [0.806, 6.312, 14.065], [2.93, 0.115, 11.265], [9.717, 4.651, 12.532], [4.164, 3.02, 8.619], [10.465, 4.615, 11.11], [9.933, 8.999, 12.206], [4.05, 3.232, 5.471], [2.105, 6.19, 9.438], [5.555, 2.891, 6.056], [3.598, 2.708, 15.954], [9.461, 0.794, 8.902], [3.743, 1.508, 9.027], [9.966, 0.881, 7.372], [5.381, 10.27, 10.684], [0.534, 10.145, 7.06], [2.902, 4.169, 6.204], [2.411, 9.718, 8.799], [6.232, 6.28, 10.151], [6.595, 4.036, 5.544], [4.726, 1.906, 12.053], [0.008, 2.388, 7.096], [7.365, 7.922, 15.462], [6.061, 6.712, 12.86], [6.017, 4.295, 11.895], [3.96, 5.936, 11.396], [0.559, 6.25, 8.91], [9.084, 4.483, 6.142], [7.987, 6.48, 15.828], [1.488, 8.949, 7.713], [4.622, 3.676, 10.0], [8.576, 0.774, 6.562], [6.12, 1.372, 5.88], [6.996, 5.216, 7.843], [7.029, 0.372, 6.817], [2.416, 6.118, 11.033], [2.605, 8.134, 6.828], [6.599, 0.377, 8.441], [6.583, 7.89, 6.37], [3.65, 2.398, 19.12], [1.713, 9.104, 20.96], [6.551, 5.574, 24.521], [1.632, 0.326, 22.715], [8.662, 5.723, 19.107], [2.743, 9.073, 22.997], [8.117, 1.111, 16.347], [9.409, 3.824, 22.516], [8.649, 5.923, 14.46], [6.369, 3.639, 20.553], [6.741, 5.474, 16.191], [0.982, 3.896, 20.471], [4.109, 2.076, 24.485], [0.768, 3.963, 16.901], [0.157, 0.323, 24.102], [4.162, 0.327, 22.521], [9.358, 2.076, 24.476], [2.746, 2.076, 23.006], [7.993, 5.573, 22.993], [9.356, 5.579, 24.472], [6.553, 9.069, 24.522], [10.455, 2.117, 20.309], [1.3, 2.074, 24.529], [5.408, 0.32, 24.106], [4.16, 3.823, 22.522], [1.862, 7.491, 18.899], [2.701, 1.403, 16.248], [6.879, 3.821, 22.714], [6.177, 7.53, 20.457], [5.406, 7.321, 24.099], [1.127, 5.98, 16.727], [5.407, 3.822, 24.107], [7.995, 2.073, 22.999], [9.839, 4.131, 18.338], [9.832, 7.526, 19.27], [1.63, 3.824, 22.716], [7.318, 5.601, 20.892], [7.548, 9.007, 20.963], [9.407, 7.323, 22.51], [6.879, 0.322, 22.712], [4.698, 2.728, 14.802], [5.266, 9.308, 19.825], [1.062, 0.193, 16.557], [0.154, 3.824, 24.105], [2.62, 6.116, 15.273], [2.743, 5.576, 22.999], [1.299, 5.576, 24.523], [9.411, 0.328, 22.514], [0.023, 2.053, 16.75], [4.157, 7.321, 22.515], [6.552, 2.07, 24.525], [6.537, 0.231, 20.467], [2.898, 0.474, 18.954], [1.93, 3.596, 18.676], [1.34, 0.46, 20.242], [7.277, 4.051, 18.84], [3.91, 6.761, 16.766], [2.944, 7.929, 14.389], [7.602, 0.271, 18.815], [0.154, 7.323, 24.097], [0.223, 0.21, 18.608], [1.626, 7.324, 22.705], [4.109, 9.072, 24.472], [7.993, 9.072, 22.991], [0.334, 7.72, 17.505], [10.165, 5.421, 20.507], [6.877, 7.323, 22.704], [1.301, 9.07, 24.522], [0.933, 7.185, 20.583], [9.358, 9.074, 24.467], [4.108, 5.576, 24.477], [7.692, 2.068, 20.875], [7.616, 9.572, 16.928], [5.182, 5.444, 17.958], [0.593, 0.108, 14.59], [9.061, 1.9, 18.586], [5.172, 8.216, 14.611], [9.812, 9.224, 16.651], [9.171, 1.705, 14.652], [3.704, 8.653, 18.21], [10.321, 3.998, 15.024], [6.061, 4.307, 14.294], [5.287, 1.822, 20.136], [9.041, 6.471, 17.063], [2.452, 2.208, 20.877], [1.556, 4.781, 11.479], [4.404, 3.096, 17.349], [1.916, 7.506, 11.7], [2.169, 5.561, 20.947], [1.29, 8.804, 13.217], [7.05, 7.024, 18.742], [4.64, 4.208, 19.71], [2.545, 3.989, 15.781], [4.347, 5.533, 14.462], [4.574, 6.873, 19.41]]}, "structure_after_r2SCAN": {"cell_angstrom": [10.5, 10.5, 30.0], "elements": "O O Si O O O O Si Si O O Si O O O Si O O Si Si Si O O Si O O O Si O O Si Si O O O O O Si Si O O O Si Si O O Si O O Si O O O O O O O O O Si O Si Si O O O O Si Si O O Si Hf O O O Hf Hf O O O Hf O Hf O Hf Hf O O Hf Hf O O O O Hf O O O O Hf Hf O Hf Hf O O O O O O O O O Hf Hf Hf Hf O O O O O Hf O O Hf O O O O Hf O O O Hf Hf O O O Hf O O O Dy Ce O Ce Ce O Ce Dy O Ce O O O O O O O Ce O O O O O", "tags": "10001011101011000110110111110011001110110101000100010101111001010000100011221212111121222222212221121212211211221112122212211111111212221122122111111111111111111111111", "positions_angstrom": [[9.984, 3.197, 10.262], [0.514, 7.755, 8.269], [7.578, 5.099, 6.308], [5.448, 2.96, 7.662], [9.873, 0.898, 11.543], [6.96, 9.418, 6.091], [1.527, 8.533, 16.841], [9.767, 4.966, 14.01], [2.616, 0.555, 9.698], [1.35, 4.02, 5.723], [8.08, -0.005, 13.24], [0.034, 3.964, 6.708], [1.285, 1.446, 9.747], [4.52, 9.898, 13.268], [3.249, 5.728, 5.954], [6.077, 6.374, 8.562], [7.47, 6.648, 5.734], [10.05, 5.873, 10.15], [10.234, 1.599, 10.127], [3.808, 7.034, 6.718], [5.611, 2.938, 11.102], [7.326, 2.712, 14.174], [5.039, 7.69, 5.889], [8.88, 10.117, 11.896], [4.929, 8.884, 16.497], [7.908, 10.008, 10.611], [6.798, 2.027, 10.471], [5.467, 5.898, 11.588], [6.71, 7.757, 7.995], [0.316, 5.029, 7.899], [6.714, 0.419, 10.035], [4.44, 0.307, 11.961], [4.504, 6.445, 8.092], [2.979, 3.756, 7.795], [0.503, 6.052, 14.122], [2.962, 0.211, 11.255], [9.537, 4.536, 12.459], [4.164, 3.02, 8.619], [10.369, 4.552, 11.079], [9.792, 8.805, 12.117], [4.05, 3.232, 5.471], [2.079, 6.176, 9.48], [5.555, 2.891, 6.056], [3.18, 2.29, 16.024], [9.461, 0.794, 8.902], [3.743, 1.508, 9.027], [9.966, 0.881, 7.372], [5.402, 10.312, 10.749], [0.534, 10.145, 7.06], [2.902, 4.169, 6.204], [2.411, 9.718, 8.799], [6.168, 6.26, 10.168], [6.595, 4.036, 5.544], [4.822, 1.944, 12.141], [0.008, 2.388, 7.096], [6.952, 7.519, 15.519], [5.789, 6.823, 12.849], [6.002, 4.304, 11.951], [3.875, 5.793, 11.388], [0.559, 6.25, 8.91], [9.084, 4.483, 6.142], [7.574, 6.055, 15.804], [1.488, 8.949, 7.713], [4.655, 3.648, 10.005], [8.576, 0.774, 6.562], [6.12, 1.372, 5.88], [6.996, 5.216, 7.843], [7.029, 0.372, 6.817], [2.331, 6.025, 11.077], [2.605, 8.134, 6.828], [6.599, 0.377, 8.441], [6.583, 7.89, 6.37], [3.222, 1.97, 19.092], [1.238, 8.713, 20.988], [6.17, 5.184, 24.534], [1.251, -0.064, 22.728], [8.257, 5.314, 19.099], [2.362, 8.682, 23.01], [7.733, 0.646, 16.404], [9.028, 3.434, 22.529], [8.36, 5.631, 14.453], [5.92, 3.238, 20.585], [6.349, 5.008, 16.1], [0.61, 3.496, 20.533], [3.728, 1.686, 24.498], [0.379, 3.588, 16.906], [-0.224, -0.068, 24.115], [3.781, -0.064, 22.534], [8.976, 1.685, 24.489], [2.365, 1.685, 23.019], [7.612, 5.183, 23.006], [8.975, 5.188, 24.485], [6.172, 8.678, 24.534], [10.038, 1.748, 20.328], [0.919, 1.684, 24.542], [5.027, -0.07, 24.119], [3.778, 3.432, 22.535], [1.464, 7.092, 18.918], [2.252, 1.054, 16.463], [6.497, 3.431, 22.727], [5.785, 7.139, 20.481], [5.025, 6.93, 24.112], [0.742, 5.584, 16.705], [5.026, 3.432, 24.12], [7.614, 1.682, 23.012], [9.358, 3.73, 18.248], [9.427, 7.104, 19.276], [1.248, 3.434, 22.728], [6.902, 5.211, 20.896], [7.144, 8.617, 20.982], [9.026, 6.932, 22.523], [6.498, -0.068, 22.724], [4.19, 2.126, 14.811], [4.854, 8.91, 19.852], [0.628, -0.215, 16.674], [-0.227, 3.433, 24.117], [2.349, 5.745, 15.289], [2.362, 5.185, 23.012], [0.918, 5.186, 24.536], [9.03, -0.063, 22.527], [-0.412, 1.68, 16.745], [3.776, 6.931, 22.528], [6.171, 1.68, 24.538], [6.111, -0.161, 20.508], [2.46, 0.032, 19.005], [1.497, 3.185, 18.69], [0.913, 0.071, 20.286], [6.81, 3.674, 18.862], [3.548, 6.33, 16.8], [2.707, 7.599, 14.461], [7.207, -0.117, 18.882], [-0.227, 6.933, 24.109], [-0.229, -0.16, 18.655], [1.245, 6.934, 22.717], [3.728, 8.681, 24.484], [7.612, 8.682, 23.004], [-0.06, 7.286, 17.515], [9.762, 4.984, 20.479], [6.496, 6.932, 22.717], [0.92, 8.68, 24.534], [0.524, 6.784, 20.594], [8.977, 8.684, 24.48], [3.726, 5.186, 24.49], [7.258, 1.688, 20.891], [7.228, 9.122, 17.062], [4.836, 5.031, 17.984], [0.237, -0.27, 14.689], [8.634, 1.528, 18.597], [4.906, 8.094, 14.523], [9.423, 8.803, 16.684], [8.828, 1.36, 14.72], [3.325, 8.239, 18.214], [10.027, 3.659, 14.953], [5.549, 3.7, 14.285], [4.862, 1.418, 20.111], [8.608, 6.061, 17.068], [2.064, 1.812, 20.884], [1.454, 4.686, 11.483], [4.075, 2.699, 17.354], [1.801, 7.362, 11.816], [1.766, 5.171, 20.968], [0.891, 8.385, 13.426], [6.65, 6.647, 18.746], [4.205, 3.794, 19.705], [2.198, 3.614, 15.836], [3.948, 5.066, 14.337], [4.199, 6.466, 19.419]]}, "notes_on_the_results": {"known_limit": "Where our DFT code holds a lanthanide's 4f shell in the core, it uses pslibrary's PAW files with an added f projector. That projector was set by agreement with VASP, so a repeat in VASP isn't wholly independent. "}, "run_times": ["melt and quench of 2 cells with the learned potential PET-MAD, 64 runs (167 atoms): 2,269 to 6,037 s each on 4 vCPUs (AMD EPYC, Intel Xeon).", "r²SCAN relaxation in our DFT code, 127 runs (167 atoms): 453 to 4,989 s each on 16 vCPUs (AMD EPYC, Intel Xeon).", "HSE06 single point in our DFT code, 4 runs (167 atoms): 740 to 1,771 s each on 16 vCPUs (Intel Xeon).", "r²SCAN relaxation in our DFT code, with no result as it passed its time limit: 21,604 s on 16 vCPUs (Intel Xeon)."]}